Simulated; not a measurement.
{"formula": "CrSn2V3(PO4)6", "space_group": "P1", "property": "Bader charges", "method": {"name": "r²SCAN+U (U = 1 eV on Cr and 1 eV on V), with Bader's analysis of the density", "program": "our DFT code", "known_error": "In our tests on over 100 crystals, our DFT code's and VASP's mean charges of an element differed by 0.01 e in the median, and by about 0.3 e at most, in perchlorates, where our DFT code's match a calculation with all the electrons."}, "notes": ["Sites are numbered by element in the order of the structure's list, and are given only where an element's atoms differ by 0.05 e or more.", "A Bader charge is not an oxidation state: in a salt it's usually smaller, and in an alloy it also counts how the atoms share the space.", "Our own script averages the atoms' charges, and gives any maximum of the density on a bond between two like atoms of a non-metal or metalloid to those atoms.", "The values leave out spin–orbit coupling.", "The remaining notes are on the crystal's structure and ground state.", "In our tests on oxides, the gap in r²SCAN with a U missed measured ones by 0.5 eV on average, and was about as often too wide as too narrow.", "r²SCAN+U can choose the wrong magnetic order, or give one to a crystal that really has none.", "With a U, an order of the d orbitals can distort a crystal far more than it really does."], "caution": "The crystal's structure or ground state is in some doubt; see the notes after the results.", "structure": {"cell": {"a": 8.318, "b": 8.329, "c": 8.984, "alpha": 62.65, "beta": 62.52, "gamma": 60.16}, "sites": [["Cr", "1a", 0, 0, 0], ["Sn", "1a", 0.3596, 0.3649, 0.9131], ["Sn", "1a", 0.8699, 0.8585, 0.4042], ["V", "1a", 0.1994, 0.202, 0.4017], ["V", "1a", 0.498, 0.4999, 0.5044], ["V", "1a", 0.7019, 0.6998, 0.9019], ["P", "1a", 0.0994, 0.8125, 0.7128], ["P", "1a", 0.3113, 0.5976, 0.2074], ["P", "1a", 0.3767, 0.1002, 0.7107], ["P", "1a", 0.5942, 0.8862, 0.2092], ["P", "1a", 0.8117, 0.3766, 0.7126], ["P", "1a", 0.8846, 0.3103, 0.2117], ["O", "1a", 0.0729, 0.2352, 0.2545], ["O", "1a", 0.1222, 0.82, 0.8686], ["O", "1a", 0.1447, 0.8007, 0.1802], ["O", "1a", 0.1475, 0.967, 0.5416], ["O", "1a", 0.1897, 0.1218, 0.8646], ["O", "1a", 0.2408, 0.4443, 0.239], ["O", "1a", 0.2573, 0.6121, 0.6857], ["O", "1a", 0.3366, 0.5644, 0.3806], ["O", "1a", 0.3386, 0.155, 0.5369], ["O", "1a", 0.443, 0.0783, 0.2418], ["O", "1a", 0.4432, 0.2594, 0.6844], ["O", "1a", 0.4927, 0.592, 0.0521], ["O", "1a", 0.5361, 0.904, 0.7365], ["O", "1a", 0.5597, 0.7201, 0.3813], ["O", "1a", 0.5873, 0.869, 0.0521], ["O", "1a", 0.6098, 0.4448, 0.6888], ["O", "1a", 0.7149, 0.3417, 0.3825], ["O", "1a", 0.7981, 0.8755, 0.1825], ["O", "1a", 0.8152, 0.5317, 0.7538], ["O", "1a", 0.8255, 0.1867, 0.8627], ["O", "1a", 0.8749, 0.4888, 0.0562], ["O", "1a", 0.8763, 0.1431, 0.185], ["O", "1a", 0.9003, 0.8174, 0.7473], ["O", "1a", 0.9645, 0.3566, 0.5356]], "relaxed_in": "r²SCAN+U (U = 1 eV on Cr and 1 eV on V)", "starting_structure": "a calculated one from the Materials Project"}, "values": {"mean_charges_e": {"Cr": 2.0, "Sn": 1.56, "V": 2.26, "P": 3.9, "O": -1.47}, "charges_of_unlike_sites_e": {"V1": 2.36, "V2": 2.3, "V3": 2.13, "O1": -1.44, "O2": -1.48, "O3": -1.48, "O4": -1.47, "O5": -1.48, "O6": -1.48, "O7": -1.47, "O8": -1.42, "O9": -1.4, "O10": -1.47, "O11": -1.47, "O12": -1.51, "O13": -1.52, "O14": -1.4, "O15": -1.5, "O16": -1.47, "O17": -1.39, "O18": -1.48, "O19": -1.5, "O20": -1.49, "O21": -1.51, "O22": -1.49, "O23": -1.49, "O24": -1.46}, "mean_basin_volumes_Å3": {"Cr": 7.7, "Sn": 23.0, "V": 7.2, "P": 2.8, "O": 15.2}}, "ground_state": {"method": "r²SCAN+U", "program": "our DFT code", "energy_above_hull_meV_per_atom": 54, "magnetic_order": "ferromagnetic", "kind_of_order_is_decided_in_this_method": false}, "notes_on_the_results": {"notes": ["The remaining notes are on the crystal's structure and ground state.", "The crystal's relaxation began in space group R3 with 36 atoms in the primitive cell, and didn't keep that symmetry.", "The magnetic order is undecided, since the lowest states are too close to rank with confidence."]}, "run_times": {"this_property": ["Our DFT code, r²SCAN+U single point with Bader charges (36 atoms, 96 k-points, spin-polarised): 3.5 min on 16 vCPUs (AMD EPYC)."]}}